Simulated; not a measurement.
{"material": "amorphous SiO₂/largely crystalline HfO₂ with an oxide layer of 75% Eu and 25% Ga", "family": "dipole layers between amorphous silica and largely crystalline hafnia", "design": {"dopant": "Ga", "codopant": "Eu", "share": 75}, "added_cations_1e14_per_cm2": {"Eu": 5.44, "Ga": 1.81}, "method": "Learned potentials made this structure. NEP89 quenched the two films, and PET-MAD relaxed them, and then, with every mass set to 25 u, melted the middle of the stack at 5000 K, held it at 3200 K for 4.5 ps, cooled it to 1400 K in 9 ps and then to 100 K, and relaxed it. r²SCAN in VASP at 420 eV (PAW, Γ point, dipole correction) then relaxed it for up to 12 steps, towards 0.12 eV/Å. Atoms tagged 0 stayed where the potentials put them, and those tagged 2 moved as one body. A threshold shift is the vacuum step of a blank, which is the same stack with a layer of HfO₂, less this stack's. The learned potential is poor for open 4f shells, so it melted Y in place of Eu, and only the DFT relaxation tells the two apart. There Eu is trivalent, with its 4f electrons held in the core, so their levels are left out of the gap. Our DFT code has no PAW file of Eu, Gd or Yb with 4f in the core, so VASP calculated these cells. The undoped ones are our DFT code's.", "check_against_measurements": "This method missed its check: for six elements, differences between mean shifts were 0.32 V off, where 0.25 was allowed and predicting no change gives 0.44. That supports a large change's direction, and not its size. The other quantities are unchecked. No measured shift was compared for Eu. No measured shift was compared for Ga.", "limits": "There is no silicon channel, gate metal or fixed charge, and the layer was put at the interface by hand. The potentials have no explicit long-range electrostatics. PET-MAD's energies favour large dipoles more than r²SCAN's do, so it probably exaggerates differences between layers. The slab's free faces can set its gap. The melt's height is fixed by an assumed volume for each oxide, which the added thickness mostly repeats.", "note": "This is one small glass. Its step scatters from glass to glass by 0.6 to 1.2 V, depending on the layer, so only the mean of many is a prediction. A state's shares are of its weight inside VASP's PAW spheres, and another division would give other shares.", "zero_of_the_shifts": "The blank only adds HfO₂ to HfO₂, which should shift nothing, yet its vacuum step lies 0.26 ± 0.05 V from that of the stack with no layer, for an unknown cause. So the zero of these shifts is unsure by about that much, and those from the blank were mostly more negative than the measured ones.", "threshold_shift_of_all_cells_V": {"mean": -0.338, "standard_error": 0.074, "cells": 128, "mean_from_the_stack_with_no_layer": -0.073}, "r2SCAN": {"vacuum_step_hafnia_less_silica_eV": -2.743, "slab_gap_eV": 3.181, "highest_filled_state_shares": {"O": 0.97, "Si": 0.01, "Hf": 0.0, "Eu": 0.02, "Ga": 0.0}, "lowest_empty_state_shares": {"O": 0.15, "Si": 0.0, "Hf": 0.85, "Eu": 0.0, "Ga": 0.0}, "threshold_shift_V": 0.921, "largest_force_left_eV_per_angstrom": 0.118, "dopants": {"Eu": {"effective_coordination_number": 5.11, "oxygen_bond_angstrom": 2.299, "share_of_its_oxygens_on_Si": 0.56, "share_of_its_oxygens_on_Hf": 0.56}, "Ga": {"effective_coordination_number": 4.26, "oxygen_bond_angstrom": 1.895, "share_of_its_oxygens_on_Si": 0.78, "share_of_its_oxygens_on_Hf": 0.22}}, "Si_O_Si_bridges": 39, "oxygens_on_one_Si": 18, "O_O_bonds": 0}, "structure_from_the_learned_potentials": {"cell_angstrom": [10.5, 10.5, 29.0], "elements": "O O Si O O O O O O Si Si Si Si O O Si O Si O O O Si Si O O Si O O Si O O O O Si O Si Si O O Si O O O O O O O O Si O O O Si O O O O Si Si Si Si O Si Si O O O O O Si O O Hf O O Hf O Hf Hf O O O Hf Hf O O Hf O Hf O Hf O O O Hf O Hf O O O O O Hf O O O O O O O O O O O O O O O O Hf O O Hf Hf O O O Hf O O Hf Hf O O O Hf O O Hf Hf O Hf Hf Hf O O Eu Eu O O O Eu O O O Ga Eu O O O Ga Eu O Eu", "tags": "11001001010010001110111011101010100111100110100101100101011000010011101021212121212121112222221211111221222211121111211111121122221122221221212211111111111111111111", "positions_angstrom": [[0.083, 1.733, 12.35], [4.3, 8.63, 9.751], [0.344, 5.976, 6.086], [9.718, 9.804, 5.274], [1.677, 9.132, 9.731], [4.152, 6.838, 7.772], [7.251, 0.693, 5.158], [0.753, 6.071, 13.501], [0.529, 8.757, 7.393], [6.563, 2.89, 11.81], [0.458, 9.596, 8.765], [3.5, 6.407, 6.345], [4.888, 5.3, 11.603], [6.832, 5.11, 6.636], [0.654, 3.058, 7.817], [5.507, 4.121, 6.504], [7.101, 10.313, 9.634], [8.333, 9.786, 10.562], [7.514, 5.149, 8.967], [6.113, 8.684, 7.778], [1.818, 2.334, 10.145], [9.877, 5.301, 13.038], [6.123, 4.249, 9.239], [4.323, 5.068, 5.889], [7.974, 8.482, 13.918], [8.782, 7.99, 12.57], [3.342, 4.811, 11.694], [5.189, 3.599, 8.012], [0.624, 2.115, 9.136], [5.562, 2.706, 5.632], [6.446, 2.976, 10.183], [8.28, 10.356, 7.362], [5.82, 1.636, 12.467], [6.818, 10.139, 8.045], [4.544, 0.043, 5.242], [3.033, 9.219, 10.628], [2.395, 3.556, 15.431], [4.754, 8.896, 13.719], [9.599, 9.388, 9.65], [5.759, 1.071, 5.795], [3.595, 9.379, 7.393], [2.894, 8.15, 11.866], [10.321, 4.247, 11.875], [9.48, 6.137, 7.015], [5.878, 4.264, 12.379], [8.721, 3.647, 7.366], [3.735, 7.748, 5.383], [7.758, 8.453, 11.35], [0.486, 8.895, 5.758], [9.712, 2.408, 9.963], [5.232, 5.326, 10.035], [1.92, 6.02, 6.563], [4.563, 8.34, 8.197], [8.148, 2.919, 12.159], [1.916, 9.595, 5.314], [9.194, 4.672, 14.323], [0.292, 7.362, 5.189], [3.989, 7.685, 12.95], [5.234, 4.158, 16.563], [8.717, 0.44, 5.89], [3.476, 9.358, 5.764], [0.119, 4.393, 5.607], [10.071, 3.192, 6.601], [9.638, 2.784, 11.543], [9.642, 1.796, 5.889], [0.574, 0.648, 8.389], [3.197, 6.694, 13.99], [3.384, 0.136, 11.239], [6.713, 8.148, 16.556], [8.234, 5.179, 7.503], [8.486, 0.238, 11.878], [5.866, 0.78, 7.392], [6.554, 5.842, 22.315], [4.013, 3.744, 15.665], [4.805, 6.955, 22.024], [8.209, 9.238, 15.765], [6.553, 4.469, 23.787], [4.573, 3.889, 19.815], [1.306, 3.178, 23.415], [9.935, 7.744, 16.549], [3.056, 4.469, 23.786], [6.578, 10.444, 20.023], [8.305, 8.428, 23.411], [1.266, 0.302, 15.606], [1.308, 9.684, 21.828], [0.828, 0.357, 17.849], [8.412, 4.272, 19.708], [7.975, 2.465, 18.954], [3.054, 5.842, 22.312], [3.054, 9.719, 23.787], [10.055, 0.595, 22.311], [10.055, 4.472, 23.788], [3.055, 2.028, 23.842], [6.555, 7.278, 23.84], [1.305, 10.018, 19.606], [1.306, 4.433, 21.831], [9.885, 6.96, 18.356], [9.974, 5.636, 20.199], [6.579, 5.121, 20.017], [2.278, 3.503, 13.789], [8.058, 7.734, 19.023], [8.303, 4.433, 21.832], [8.305, 3.178, 23.414], [10.204, 8.752, 12.557], [10.055, 2.03, 23.839], [3.054, 7.278, 23.837], [4.805, 1.707, 22.024], [10.055, 7.281, 23.839], [6.314, 5.245, 16.082], [2.391, 9.219, 15.859], [10.378, 8.55, 19.505], [8.303, 9.683, 21.827], [8.292, 0.016, 17.882], [9.965, 0.491, 20.162], [6.703, 10.454, 15.248], [3.071, 0.381, 20.232], [8.304, 6.958, 22.023], [1.329, 6.154, 18.345], [6.214, 2.831, 16.738], [6.476, 1.294, 18.028], [2.713, 8.683, 19.066], [5.37, 2.224, 19.322], [9.778, 1.653, 18.171], [6.554, 0.592, 22.314], [5.067, 7.737, 19.209], [2.748, 3.2, 19.529], [10.054, 9.721, 23.78], [1.306, 8.428, 23.411], [4.804, 9.68, 21.83], [1.306, 1.71, 22.024], [8.446, 9.531, 19.712], [1.344, 4.526, 19.712], [4.806, 4.431, 21.829], [6.556, 2.028, 23.84], [6.556, 9.719, 23.786], [4.805, 8.426, 23.413], [1.675, 4.884, 15.965], [8.305, 1.709, 22.023], [3.054, 0.593, 22.315], [3.305, 6.883, 18.544], [1.304, 6.958, 22.022], [4.626, 9.664, 19.641], [10.054, 5.844, 22.315], [4.806, 3.177, 23.413], [8.895, 6.411, 12.405], [9.845, 10.34, 14.98], [6.479, 10.204, 13.035], [1.594, 7.024, 15.549], [1.612, 0.338, 13.667], [1.997, 2.114, 16.02], [3.773, 7.146, 16.7], [2.41, 1.82, 12.108], [4.697, 4.856, 18.01], [4.999, 10.384, 17.798], [3.157, 5.644, 20.215], [2.324, 5.233, 13.096], [4.722, 9.05, 15.948], [5.123, 6.766, 12.244], [9.411, 2.324, 16.452], [8.552, 5.302, 17.917], [10.275, 0.022, 13.051], [8.235, 4.029, 15.978], [10.366, 3.293, 19.197], [6.51, 6.55, 17.95]]}, "structure_after_r2SCAN": {"cell_angstrom": [10.5, 10.5, 29.0], "elements": "O O Si O O O O O O Si Si Si Si O O Si O Si O O O Si Si O O Si O O Si O O O O Si O Si Si O O Si O O O O O O O O Si O O O Si O O O O Si Si Si Si O Si Si O O O O O Si O O Hf O O Hf O Hf Hf O O O Hf Hf O O Hf O Hf O Hf O O O Hf O Hf O O O O O Hf O O O O O O O O O O O O O O O O Hf O O Hf Hf O O O Hf O O Hf Hf O O O Hf O O Hf Hf O Hf Hf Hf O O Eu Eu O O O Eu O O O Ga Eu O O O Ga Eu O Eu", "tags": "11001001010010001110111011101010100111100110100101100101011000010011101021212121212121112222221211111221222211121111211111121122221122221221212211111111111111111111", "positions_angstrom": [[0.042, 1.51, 12.284], [4.294, 8.577, 9.762], [0.344, 5.976, 6.086], [9.718, 9.804, 5.274], [1.685, 9.175, 9.752], [4.152, 6.838, 7.772], [7.251, 0.693, 5.158], [0.667, 5.882, 13.549], [0.529, 8.757, 7.393], [6.554, 2.805, 11.798], [0.458, 9.596, 8.765], [3.5, 6.407, 6.345], [4.881, 5.166, 11.665], [6.832, 5.11, 6.636], [0.654, 3.058, 7.817], [5.507, 4.121, 6.504], [7.099, 10.25, 9.65], [8.313, 9.651, 10.557], [7.49, 5.141, 8.972], [6.113, 8.684, 7.778], [1.811, 2.261, 10.162], [9.801, 5.106, 13.078], [6.112, 4.226, 9.248], [4.323, 5.068, 5.889], [7.812, 8.239, 13.884], [8.683, 7.787, 12.555], [3.378, 4.558, 11.848], [5.189, 3.599, 8.012], [0.625, 2.102, 9.122], [5.562, 2.706, 5.632], [6.444, 2.935, 10.178], [8.28, 10.356, 7.362], [5.745, 1.588, 12.459], [6.818, 10.139, 8.045], [4.544, 0.043, 5.242], [3.027, 9.106, 10.658], [2.216, 3.321, 15.522], [4.549, 8.754, 13.748], [9.613, 9.351, 9.664], [5.759, 1.071, 5.795], [3.595, 9.379, 7.393], [2.8, 7.954, 11.813], [10.3, 4.065, 11.93], [9.48, 6.137, 7.015], [5.962, 4.202, 12.406], [8.721, 3.647, 7.366], [3.735, 7.748, 5.383], [7.759, 8.26, 11.264], [0.486, 8.895, 5.758], [9.7, 2.356, 9.939], [5.178, 5.238, 10.092], [1.92, 6.02, 6.563], [4.563, 8.34, 8.197], [8.133, 2.724, 12.155], [1.916, 9.595, 5.314], [9.153, 4.448, 14.373], [0.292, 7.362, 5.189], [3.844, 7.526, 12.966], [5.06, 3.776, 16.652], [8.717, 0.44, 5.89], [3.476, 9.358, 5.764], [0.119, 4.393, 5.607], [10.071, 3.192, 6.601], [9.622, 2.62, 11.533], [9.642, 1.796, 5.889], [0.574, 0.648, 8.389], [3.072, 6.554, 14.034], [3.483, -0.062, 11.413], [6.577, 7.89, 16.58], [8.234, 5.179, 7.503], [8.417, 0.036, 11.933], [5.866, 0.78, 7.392], [6.343, 5.418, 22.419], [3.847, 3.385, 15.731], [4.594, 6.532, 22.128], [8.008, 8.988, 15.711], [6.341, 4.045, 23.891], [4.375, 3.58, 19.901], [1.095, 2.755, 23.519], [9.733, 7.412, 16.671], [2.845, 4.046, 23.89], [6.371, 10.085, 20.169], [8.094, 8.005, 23.515], [1.047, 0.092, 15.687], [1.096, 9.26, 21.932], [0.653, 0.058, 17.975], [8.204, 3.946, 19.81], [7.791, 2.138, 19.095], [2.842, 5.418, 22.416], [2.843, 9.296, 23.891], [9.844, 0.172, 22.415], [9.844, 4.048, 23.892], [2.844, 1.605, 23.946], [6.344, 6.855, 23.944], [1.105, 9.66, 19.694], [1.095, 4.01, 21.935], [9.68, 6.622, 18.457], [9.763, 5.278, 20.326], [6.376, 4.774, 20.155], [2.098, 3.329, 13.883], [7.866, 7.389, 19.144], [8.092, 4.01, 21.936], [8.094, 2.754, 23.519], [10.113, 8.535, 12.633], [9.844, 1.607, 23.943], [2.843, 6.854, 23.942], [4.594, 1.283, 22.128], [9.844, 6.858, 23.943], [6.141, 4.847, 16.131], [2.18, 9.017, 15.957], [10.173, 8.218, 19.58], [8.092, 9.26, 21.931], [8.084, -0.291, 18.034], [9.767, 0.12, 20.284], [6.553, 10.208, 15.224], [2.863, -0.012, 20.358], [8.093, 6.534, 22.127], [1.113, 5.821, 18.494], [6.0, 2.44, 16.897], [6.284, 0.974, 18.233], [2.496, 8.344, 19.124], [5.194, 1.911, 19.52], [9.578, 1.306, 18.318], [6.343, 0.169, 22.418], [4.83, 7.381, 19.342], [2.556, 2.894, 19.593], [9.843, 9.298, 23.885], [1.095, 8.005, 23.515], [4.593, 9.256, 21.934], [1.095, 1.286, 22.128], [8.249, 9.175, 19.812], [1.136, 4.182, 19.817], [4.595, 4.008, 21.933], [6.344, 1.605, 23.944], [6.344, 9.296, 23.89], [4.594, 8.002, 23.517], [1.555, 4.66, 16.096], [8.093, 1.286, 22.127], [2.843, 0.169, 22.419], [3.082, 6.545, 18.635], [1.093, 6.535, 22.126], [4.419, 9.289, 19.752], [9.843, 5.42, 22.419], [4.595, 2.754, 23.517], [8.801, 6.197, 12.438], [9.675, 10.063, 15.033], [6.262, 10.056, 12.942], [1.366, 6.826, 15.61], [1.47, 0.183, 13.78], [1.745, 1.902, 16.11], [3.612, 6.865, 16.822], [2.421, 1.701, 12.141], [4.515, 4.497, 18.082], [4.842, 10.059, 17.952], [2.95, 5.305, 20.328], [2.264, 5.041, 13.17], [4.522, 8.806, 16.002], [5.032, 6.639, 12.316], [9.272, 1.947, 16.578], [8.368, 4.962, 18.024], [10.18, -0.17, 13.07], [8.126, 3.695, 15.998], [10.165, 2.954, 19.319], [6.294, 6.258, 17.971]]}, "run_times": ["melt and quench of 2 cells with the learned potential PET-MAD, 64 runs (164 atoms): 2,820 to 4,438 s each on 4 vCPUs (AMD EPYC, Intel Xeon).", "r²SCAN relaxation in VASP, 128 runs (164 atoms): 998 to 4,667 s each on 16 vCPUs (AMD EPYC, Intel Xeon).", "HSE06 single point in VASP, 4 runs (164 atoms): 1,735 to 1,908 s each on 16 vCPUs (AMD EPYC, Intel Xeon)."]}